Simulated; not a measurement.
{"formula": "Sr3(PO4)2", "space_group": "R-3m", "property": "the elastic constants, and the bulk, shear and Young's moduli", "method": {"name": "small strains, starting from the crystal as relaxed in LAK", "program": "VASP 6.6.1", "run_in": "LAK", "as_run": ["VASP strained the relaxed crystal, in LAK."], "in_general": "The cell is strained slightly along each independent direction, its atoms are relaxed, and the elastic constants are read from the stresses, in the ground state's own method and magnetic order. The moduli are Hill's means for a dense polycrystal at 0 K. They say how a perfect crystal gives at first, and nothing of when it yields or breaks. Our DFT code, VASP or ABINIT gives the forces and stresses, and our own scripts fit the constants to them. Outside our DFT code they also relax the atoms, and they correct VASP's stress for its cutoff."}, "notes": ["VASP strained the relaxed crystal, in LAK."], "caution": "Some of these results are doubtful; see the notes after them.", "values": {"bulk_modulus_in_GPa": null, "shear_modulus_in_GPa": null, "Young's_modulus_in_GPa": null}, "structure": {"cell": {"a": 5.414, "c": 19.932}, "sites": [["Sr", "3a", 0, 0, 0], ["Sr", "6c", 0, 0, 0.2065], ["P", "6c", 0, 0, 0.4068], ["O", "6c", 0, 0, 0.3301], ["O", "18h", 0.1553, 0.8447, 0.5669]], "relaxed_in": "LAK", "starting_structure": "a measured one from the Crystallography Open Database"}, "notes_on_the_results": {"notes": ["Stiffness: no reliable result. Two cells with opposite strains lie on average 0.16 meV per atom lower than they would if their stress were linear in the strain, so the stresses give no reliable elastic constants. That happens where the atoms are about to shift off their places, and any strain of that kind tips them.", "A linear fit to the stresses all the same gives, in GPa, C₁₁ = 161, C₁₂ = 70.4, C₁₃ = 60.0, C₃₃ = 209, C₄₄ = 49.0, C₁₄ = −11.4 (atoms relaxed under strains of about 1%, x along a and y in the plane of a and b). Hill's mean of those gives a bulk modulus of 101 GPa and a shear modulus of 49.4 GPa. These numbers may be far off, and don't count as results."]}, "run_times": {"this_calculation": ["The learned potential PET-OMat, finite-difference Hessian to precondition DFT's relaxation, 5 runs (13 atoms): 10 s each on 4 vCPUs (AMD EPYC), summing to 50 s.", "VASP, LAK relaxation in a fixed cell for the elastic constants, 5 runs (13 atoms, 128 k-points): from 3.0 min (2 steps) to 10 min (5 steps) on 16 vCPUs, summing to 32 min.", "Together these used 8.7 vCPU-hours."]}}